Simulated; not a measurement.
{"formula": "LiCuRhF6", "space_group": "C2/c", "property": "magnetic ground state among collinear orders", "method": {"name": "r²SCAN", "program": "dft", "known_error": "On insulators without a U in our tests, it told rightly whether a magnet has a net moment or is an antiferromagnet in 124 of 135, missed measured ordered moments by 0.4 μB on average, and gave an order to 9 of 22 that really have none. Its competing phases and elements may have used any of our builds. Put on one zero, their energies agreed within 0.13 meV per atom in nine of ten, but about one magnetic run in fifty ended in another state."}, "notes": ["The moments are spins alone, and a site's is that within a sphere whose radius is about 0.4 of its atom's shortest bond.", "A label such as F2 counts that element's sites, in the structure's order."], "caution": "Some of these results are doubtful; see the notes after them.", "values": {"magnetic_order": "antiferromagnetic", "kind_of_order_is_decided_in_this_method": false, "net_moment_μB_per_formula_unit": 0.0, "site_moments_μB": {"Cu": [0.74, -0.74], "F2": [0.05, -0.05], "F1": [0.04, -0.04]}, "list_of_orders_from_another_structure_or_filling": [{"order": "the ground state's order (spins opposed in all of the Cu–Cu pairs at 4.47 Å, none at 4.90 Å and none at 5.06 Å)", "energy_meV_per_magnetic_atom": -0.9}, {"order": "parallel spins", "energy_meV_per_magnetic_atom": 0}, {"order": "spins opposed in none of the Cu–Cu pairs at 4.47 Å, all at 4.90 Å and half at 5.06 Å", "energy_meV_per_magnetic_atom": 0.2}, {"order": "spins opposed in all of the Cu–Cu pairs at 4.47 Å, all at 4.90 Å and half at 5.06 Å", "energy_meV_per_magnetic_atom": 1.6}]}, "structure": {"cell": {"a": 4.903, "b": 8.861, "c": 8.943, "beta": 91.47}, "sites": [["Li", "4e", 0, 0.3242, 0.25], ["Cu", "4a", 0, 0, 0], ["Rh", "4e", 0, 0.6556, 0.25], ["F", "8f", 0.1705, 0.1581, 0.3744], ["F", "8f", 0.176, 0.4919, 0.3731], ["F", "8f", 0.1768, 0.1838, 0.8672]], "relaxed_in": "r²SCAN", "starting_structure": "a calculated one from the Alexandria database"}, "ground_state": {"method": "r²SCAN", "program": "dft", "energy_above_hull_meV_per_atom": 12}, "notes_on_the_results": {"notes": ["By their coarse meshes of k-points, the list's energies can be several meV off.", "The runs in the list of orders had another structure, spin state or filling of the orbitals than the ground state, so their energies don't measure the coupling of its spins.", "The crystal's relaxation began in space group P-31c with 18 atoms in the primitive cell, and didn't keep that symmetry.", "The magnetic order is undecided, since the lowest states are too close to rank with confidence. One of them has a net moment of 1.0 μB per formula unit, and the values are for another. Spins are opposed in all of the Cu–Cu pairs at 4.47 Å and in none at 4.90 Å. The spins form alternating (001) layers, 4.5 Å apart.", "This is the lowest state found from 22 collinear starts. The list's distances and energies, per Cu, are from rougher runs with fewer k-points, on one structure close to the final one. With the two compared states relaxed and with the full k-points, this state lies 0.9 meV per Cu below parallel spins. The gap depends on the order: in r²SCAN and on the same k-points, another state, with a net moment of 1.0 μB per formula unit, has a gap that is 0.20 eV narrower. The list leaves out further states, from +1.7 up.", "The starting structure's symmetry leaves electrons in a partly filled degenerate level, so strains that split it were tried too, and led to this state.", "Parallel spins gain 161 meV per Cu on leaving the crystal's symmetry, under which the electrons share a degenerate level's orbitals equally. That comes from filling some of those orbitals rather than others, together with the distortion, and mostly from the filling if the atoms hardly move. The comparison of the orders allows for it.", "Without a U, the gap in r²SCAN of a compound with moments on an open d shell can be several times too narrow."]}}